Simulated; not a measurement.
{"formula": "Nb2Ni2In", "space_group": "P4/mbm", "property": "electric field gradients and quadrupole couplings", "method": {"name": "r²SCAN", "program": "our DFT code", "known_error": "In our tests on 74 crystals, 83 quadrupole couplings of various elements lay typically 10% from the measured ones, and within 25% four times in five, though small ones can be far off."}, "notes": ["The gradients are for atoms at rest. Vzz is the tensor's principal value of largest size. A coupling is the size of eQVzz/h, for the isotope's tabulated quadrupole moment Q (Stone, IAEA, INDC(NDS)-0833, 2021).", "Spin–orbit coupling is left out, which can move the gradients at and beside In. In our tests it moved some heavy elements' by next to nothing, and Bi's in Bi₂Se₃ by over half.", "The gradient at Ni is less sure than the known error says. In our repeats of gradients over 0.3 × 10²¹ V/m² that passed our other checks, our DFT code's and VASP's sizes differed by over a quarter at 17 of 48 sites of Ni and 12 of 44 of Ir, against 4% of all others."], "caution": "Some of these results are doubtful; see the notes after them.", "values": {"sites": {"Nb": {"Vzz_1e21_V_per_m2": 9.39, "asymmetry": 0.15, "isotope": "93Nb", "quadrupole_coupling_size_MHz": 72.7, "highest_NQR_line_MHz": 12.1}, "Ni": {"Vzz_1e21_V_per_m2": -3.07, "asymmetry": 0.11, "isotope": "61Ni", "quadrupole_coupling_size_MHz": 12.0, "highest_NQR_line_MHz": 6.03}, "In": {"Vzz_1e21_V_per_m2": 9.61, "asymmetry": 0.0, "Vzz_axis": "along c", "isotope": "115In", "quadrupole_coupling_size_MHz": 179, "highest_NQR_line_MHz": 29.9}}}, "structure": {"cell": {"a": 6.909, "c": 3.235}, "sites": [["Nb", "4g", 0.1709, 0.6709, 0], ["Ni", "4h", 0.3769, 0.8769, 0.5], ["In", "2b", 0, 0, 0.5]], "relaxed_in": "r²SCAN", "starting_structure": "a calculated one from the Alexandria database"}, "ground_state": {"method": "r²SCAN", "program": "our DFT code", "energy_above_hull_meV_per_atom": 79, "magnetic_order": "none"}, "notes_on_the_results": {"notes": ["By Löwdin's projections, In's p orbital along the axis of Vzz holds 0.75 electrons, and the two across it 0.92 each on average. These counts move charge from anions to cations, so they compare only between sites with like neighbours, and to about 0.03 electron. In our tests an imbalance of under 0.2 electron followed the gradient poorly.", "At Nb and Ni, a coarser mesh of k-points may change the gradient by up to a quarter, or by 0.04 × 10²¹ V/m² where it is small.", "The remaining notes are on the crystal's structure and ground state.", "The crystal lies 79 meV per atom above another structure of this formula, one built by analogy with a form of Zr₂Ni₂In, in space group P4_2/mnm."]}, "run_times": {"this_property": ["Our DFT code, r²SCAN single point with electric field gradients (10 atoms, 2,448 k-points): 21 s on 16 vCPUs (AMD EPYC).", "Our DFT code, r²SCAN single point with electric field gradients (10 atoms, 1,176 k-points): 31 s on 4 vCPUs (AMD EPYC).", "Our DFT code, r²SCAN single point (10 atoms, 550 k-points): 31 s on 4 vCPUs (AMD EPYC).", "Together these used 9.7 vCPU-minutes."]}}